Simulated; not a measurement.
{"formula": "C5H6ClNO5", "space_group": "P-1", "property": "effective masses", "method": {"name": "r²SCAN+rVV10 without spin–orbit coupling or phonons, as the bare bands' conductivity masses, averaged over each edge's carriers at 300 K", "program": "The DFT code and BoltzTraP2 26.3.1"}, "notes": ["A carrier's mass is the harmonic mean over directions.", "The distance to the next band is the least at one k-point, among the states within 0.1 eV of the edge.", "Values are capped at 50 mₑ. A heavier mass is only rough, and the interpolation's noise can make it far too light.", "Coordinates of k are in the reciprocal axes of the conventional cell.", "The remaining notes are on the crystal's structure and ground state.", "In a crystal of molecules, the gap in r²SCAN+rVV10 was typically 35 to 45% narrower than by G₀W₀ in our tests."], "structure": {"cell": {"a": 5.048, "b": 8.094, "c": 8.948, "alpha": 99.46, "beta": 93.11, "gamma": 104.77}, "sites": [["C", "2i", 0.0347, 0.2642, 0.0732], ["C", "2i", 0.0334, 0.7472, 0.6257], ["C", "2i", 0.1279, 0.6408, 0.852], ["C", "2i", 0.1594, 0.1651, 0.1499], ["C", "2i", 0.1605, 0.6442, 0.6984], ["H", "2i", 0.0631, 0.2645, 0.9543], ["H", "2i", 0.0548, 0.7603, 0.5085], ["H", "2i", 0.2013, 0.0842, 0.3513], ["H", "2i", 0.2306, 0.5648, 0.9121], ["H", "2i", 0.287, 0.0866, 0.0999], ["H", "2i", 0.3863, 0.4851, 0.6743], ["O", "2i", 0.2097, 0.8146, 0.2939], ["O", "2i", 0.3102, 0.5572, 0.6146], ["O", "2i", 0.3329, 0.1286, 0.5932], ["O", "2i", 0.4165, 0.0835, 0.8446], ["O", "2i", 0.4885, 0.6307, 0.2055], ["N", "2i", 0.1189, 0.1633, 0.2966], ["Cl", "2i", 0.4887, 0.8099, 0.2663]], "relaxed_in": "r²SCAN+rVV10", "starting_structure": "a measured one from the Crystallography Open Database"}, "values": {"electron_mass_mₑ": 3.3, "electron_masses_by_direction_mₑ": {"at 9° from a": 1.5, "at 4° from [111]": 4.2, "at 11° from [01−1]": "over 50"}, "electron_density_of_states_mass_mₑ": 4.8, "effective_density_of_conduction_states_at_300_K_per_cm3": 2.7e+20, "conduction_bottom_at": "zone-boundary point k = (0, 0, 0.5)", "distance_to_the_next_conduction_band_eV": 0.1, "hole_mass_mₑ": 3.8, "hole_masses_by_direction_mₑ": {"at 3° from [011]": 1.4, "at 9° from the normal to the bc plane": 10, "at 10° from [01−1]": "over 50"}, "hole_density_of_states_mass_mₑ": 8.0, "effective_density_of_valence_states_at_300_K_per_cm3": 5.7e+20, "valence_top_at": "zone-boundary point k = (0.5, 0, −0.5)", "distance_to_the_next_valence_band_eV": 0.24}, "ground_state": {"method": "r²SCAN+rVV10", "program": "dft", "energy_above_hull_meV_per_atom": 628, "magnetic_order": "none"}, "notes_on_the_results": {"notes": ["Electrons, whose edge lies at the zone-boundary point k = (0, 0, 0.5): 1.51 mₑ at 9° from a, 4.25 at 4° from [111] and 190 at 11° from [01−1], with a harmonic mean of 3.32. Their density-of-states mass, with all bands and valleys, is 4.85 mₑ. At the edge's own wavevector, the next band lies 0.23 eV higher. Among the states within 0.1 eV of the edge, that vertical distance falls to about 0.10 eV.", "Holes, whose edge lies at the zone-boundary point k = (0.5, 0, −0.5): 1.43 mₑ at 3° from [011], 10.0 at 9° from the normal to the bc plane and 650 at 10° from [01−1], with a harmonic mean of 3.76. Their density-of-states mass, with all bands and valleys, is 7.98 mₑ. At the edge's own wavevector, the next band lies 0.44 eV lower. Among the states within 0.1 eV of the edge, that vertical distance falls to about 0.24 eV.", "The remaining notes are on the crystal's structure and ground state.", "Its volume ends 9% smaller than in the measured structure from which it began. The calculation leaves out thermal and zero-point expansion."], "on_the_method": {"known_error": "We have no test on crystals of molecules or on bands as narrow as its electrons' and holes', whose masses depend strongly on the functional, and whose real carriers often hop as small polarons."}}, "run_times": {"this_property": ["r²SCAN+rVV10 single point with band energies, 4 runs (36 atoms, 30 k-points): from 13 s (bands at 82 k-points) to 27 s (bands at 320 k-points) on 16 vCPUs, summing to 74 s.", "BoltzTraP2, band interpolation and Boltzmann transport (36 atoms, 4 bands, 349 irreducible k-points): 3 s on 4 vCPUs (Intel Xeon).", "Together these used 20 vCPU-minutes."]}}